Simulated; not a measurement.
{"formula": "NaTiF4", "space_group": "Pbcn", "property": "orbital make-up of the electronic states", "method": {"name": "r²SCAN+U (U = 1.4 eV on Ti), with Löwdin's projections of the states", "program": "our DFT code", "known_error": "In our tests on eleven compounds of Cr to Ni, VASP's U, which acts on other orbitals than our DFT code's, gave the d states 1 to 9 points more of the valence edge, in one made the lowest empty state another band's, and moved the d states' centre up by up to 0.4 eV and the anion's p down by up to 0.6 in the five where those were compared, while another choice of orbitals often changes a share by 10 to 60% of itself."}, "notes": ["Our DFT code projects the states on free atoms' orbitals, made orthogonal by Löwdin's method, and our own script averages over energy, so counts and shares are approximate.", "A shell's centre is the mean energy of the middle 80% of its filled states, over all its element's atoms, and its marks are the means around their 10% and 90% points. Its count includes its share of the bonds, so a formally empty shell has one too.", "What a shell has below the lowest energy that is counted, as in the 2s bands of N, O and F, is left out, so its count can be short.", "Energies are from the valence-band top, and states are counted down to −12 eV. A shell may have gaps between its marks, so its centre is a mean and needn't be a level. Weight in a distant band can pull a mark far out, and the centre too.", "The U lowers the filled states of the shell that it acts on and raises the empty ones, so these figures depend on its size.", "The shares of the highest filled and the lowest empty state are means over any states that are degenerate with them. Those within 0.3 eV can differ, since a flatter band nearby can outweigh that state.", "The rest of the states lies in shells that aren't named, such as most elements' outer s, or in no orbital, as between the atoms. Most metals' empty p shells aren't projected on, so their neighbours' counts and shares take in part of that weight.", "The remaining notes are on the crystal's structure and ground state.", "In our tests on five chlorides and bromides, the gap in r²SCAN with a U was up to 1.5 eV too narrow. We have tested no fluoride, whose gap may be several eV too narrow.", "r²SCAN+U can choose the wrong magnetic order, or give one to a crystal that really has none.", "A U can give moments to a compound with one d electron that really has none, as it does the metal SrVO₃, and VO₂, whose ions really pair."], "caution": "The crystal's structure or ground state is in some doubt; see the notes after the results.", "values": {"filled_shells": {"Ti 3d": {"electrons_per_atom": 1.9, "centre_eV": -3.49, "lower_mark_eV": -6.8, "upper_mark_eV": 0.0}, "F 2p": {"electrons_per_atom": 5.6, "centre_eV": -5.56, "lower_mark_eV": -6.7, "upper_mark_eV": -4.7}}, "shares_within_0.3_eV_of_the_valence_band_top_percent": {"Ti 3d": 87, "F 2p": 12, "the rest": 1}, "shares_within_0.3_eV_of_the_conduction_band_bottom_percent": {"Ti 3d": 89, "F 2p": 9, "the rest": 2}, "shares_of_the_highest_filled_state_percent": {"Ti 3d": 86, "F 2p": 13, "the rest": 1}, "shares_of_the_lowest_empty_state_percent": {"Ti 3d": 89, "F 2p": 8, "the rest": 2}}, "structure": {"cell": {"a": 4.961, "b": 5.801, "c": 11.009}, "sites": [["Na", "4a", 0, 0, 0], ["Ti", "4c", 0, 0.3334, 0.25], ["F", "8d", 0.1794, 0.3097, 0.0991], ["F", "8d", 0.2447, 0.0757, 0.3159]], "relaxed_in": "r²SCAN+U (U = 1.4 eV on Ti)", "starting_structure": "a measured one from the Crystallography Open Database"}, "ground_state": {"method": "r²SCAN+U", "program": "our DFT code", "energy_above_hull_meV_per_atom": 0, "magnetic_order": "antiferromagnetic"}, "notes_on_the_results": {"notes": ["The remaining notes are on the crystal's structure and ground state.", "The electrons with a U may settle in several states, and this is the lowest that a search found in this cell."]}, "run_times": {"this_property": ["Our DFT code, r²SCAN+U single point with density of states (24 atoms, 75 k-points, 550-point k-mesh for the density of states, spin-polarised): 1.8 min on 16 vCPUs (AMD EPYC)."]}}